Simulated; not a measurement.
{"formula": "CsKGeTe3", "space_group": "P-1", "property": "orbital make-up of the electronic states", "method": {"name": "r²SCAN+rVV10, with Löwdin's projections of the states", "program": "our DFT code", "known_error": "In our tests on 61 crystals, our DFT code and VASP agreed within 0.05 eV on a centre and 1 point on a share nine times in ten, but another choice of orbitals often changes a share by 10 to 60% of itself, and typically moves a centre by 0.1 eV, or by 0.3 for an early metal's d and 0.7 for a metal's p."}, "notes": ["Our DFT code projects the states on free atoms' orbitals, made orthogonal by Löwdin's method, and our own script averages over energy, so counts and shares are approximate.", "A shell's centre is the mean energy of the middle 80% of its filled states, over all its element's atoms, and its marks are the means around their 10% and 90% points. Its count includes its share of the bonds, so a formally empty shell has one too.", "Energies are from the valence-band top, and states are counted down to −17 eV. A shell may have gaps between its marks, so its centre is a mean and needn't be a level. Weight in a distant band can pull a mark far out, and the centre too.", "The shares of the highest filled and the lowest empty state are means over any states that are degenerate with them. Those within 0.3 eV can differ, since a flatter band nearby can outweigh that state.", "The rest of the states lies in shells that aren't named, such as most elements' outer s, or in no orbital, as between the atoms. Most metals' empty p shells aren't projected on, so their neighbours' counts and shares take in part of that weight.", "The empty d shell of Cs isn't projected on, so the other atoms' shares take in part of that weight.", "These states are calculated without spin–orbit coupling, which would split Cs 5p and Te 5p.", "The remaining notes are on the crystal's structure and ground state.", "Without spin–orbit coupling, a narrow gap in r²SCAN+rVV10 of a compound of Sb, Te, Hg or Tl can be too wide as well as too narrow."], "values": {"filled_shells": {"Cs 5p": {"electrons_per_atom": 6.0, "centre_eV": -8.1, "lower_mark_eV": -8.2, "upper_mark_eV": -7.9}, "K 3p": {"electrons_per_atom": 6.0, "centre_eV": -13.67, "lower_mark_eV": -13.7, "upper_mark_eV": -13.6}, "Ge 4s": {"electrons_per_atom": 1.4, "centre_eV": -8.96, "lower_mark_eV": -12.2, "upper_mark_eV": -6.4}, "Ge 4p": {"electrons_per_atom": 2.5, "centre_eV": null, "lower_mark_eV": null, "upper_mark_eV": -2.1}, "Te 5s": {"electrons_per_atom": 1.8, "centre_eV": -9.98, "lower_mark_eV": -11.7, "upper_mark_eV": -6.1}, "Te 5p": {"electrons_per_atom": 4.6, "centre_eV": -1.3, "lower_mark_eV": -4.1, "upper_mark_eV": -0.2}}, "shares_within_0.3_eV_of_the_valence_band_top_percent": {"Te 5p": 96, "the rest": 3}, "shares_within_0.3_eV_of_the_conduction_band_bottom_percent": {"Te 5p": 57, "Ge 4s": 22, "Ge 4p": 9, "Te 5s": 1, "the rest": 11}, "shares_of_the_highest_filled_state_percent": {"Te 5p": 97, "Ge 4p": 1, "the rest": 2}, "shares_of_the_lowest_empty_state_percent": {"Te 5p": 52, "Ge 4s": 22, "Ge 4p": 10, "Te 5s": 1, "the rest": 15}}, "structure": {"cell": {"a": 7.536, "b": 7.945, "c": 9.579, "alpha": 76.05, "beta": 72.29, "gamma": 65.33}, "sites": [["Cs", "2i", 0.2202, 0.4355, 0.1683], ["K", "2i", 0.3666, 0.8035, 0.3951], ["Ge", "2i", 0.1313, 0.9442, 0.8104], ["Te", "2i", 0.1497, 0.1924, 0.5898], ["Te", "2i", 0.2446, 0.9854, 0.0373], ["Te", "2i", 0.2864, 0.6082, 0.758]], "relaxed_in": "r²SCAN+rVV10", "starting_structure": "a calculated one from the Open Quantum Materials Database"}, "ground_state": {"method": "r²SCAN+rVV10", "program": "our DFT code", "energy_above_hull_meV_per_atom": 32, "magnetic_order": "none"}, "notes_on_the_results": {"notes": ["Part of Ge 4p lies far down, among the s bands, which pull its lower mark down to −10.3 eV, and can pull its centre too, which comes out at −4.24 eV, so neither is given as a value.", "The highest energy at which Cs 5p holds most of the states is −7.93 eV, and the next band begins 0.60 eV above that. The highest energy at which K 3p holds most of the states is −13.63 eV, and the next band begins 1.30 eV above that."]}, "run_times": {"this_property": ["Our DFT code, r²SCAN+rVV10 single point with density of states (12 atoms, 48 k-points, 432-point k-mesh for the density of states): 1.8 min on 16 vCPUs (Intel Xeon)."]}}